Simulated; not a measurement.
{"formula": "MgMn4O8", "space_group": "C2/m", "property": "orbital make-up of the electronic states", "method": {"name": "r²SCAN+U (U = 1.7 eV on Mn), with Löwdin's projections of the states", "program": "our DFT code", "known_error": "In our tests on eleven compounds of Cr to Ni, VASP's U, which acts on other orbitals than our DFT code's, gave the d states 1 to 9 points more of the valence edge, in one made the lowest empty state another band's, and moved the d states' centre up by up to 0.4 eV and the anion's p down by up to 0.6 in the five where those were compared, while another choice of orbitals often changes a share by 10 to 60% of itself."}, "notes": ["Our DFT code projects the states on free atoms' orbitals, made orthogonal by Löwdin's method, and our own script averages over energy, so counts and shares are approximate.", "A shell's centre is the mean energy of the middle 80% of its filled states, over all its element's atoms, and its marks are the means around their 10% and 90% points. Its count includes its share of the bonds, so a formally empty shell has one too.", "What a shell has below the lowest energy that is counted, as in the 2s bands of N, O and F, is left out, so its count can be short.", "Energies are from the valence-band top, and states are counted down to −12 eV. A shell may have gaps between its marks, so its centre is a mean and needn't be a level. Weight in a distant band can pull a mark far out, and the centre too.", "The U lowers the filled states of the shell that it acts on and raises the empty ones, so these figures depend on its size.", "The shares of the highest filled and the lowest empty state are means over any states that are degenerate with them. Those within 0.3 eV can differ, since a flatter band nearby can outweigh that state.", "The rest of the states lies in shells that aren't named, such as most elements' outer s, or in no orbital, as between the atoms. Most metals' empty p shells aren't projected on, so their neighbours' counts and shares take in part of that weight.", "The remaining notes are on the crystal's structure and ground state.", "In our tests on oxides, the gap in r²SCAN with a U missed measured ones by 0.5 eV on average, and was about as often too wide as too narrow.", "r²SCAN+U can choose the wrong magnetic order, or give one to a crystal that really has none."], "caution": "The crystal's structure or ground state is in some doubt; see the notes after the results.", "values": {"filled_shells": {"Mn 3d": {"electrons_per_atom": 4.8, "centre_eV": -3.69, "lower_mark_eV": -5.9, "upper_mark_eV": -1.1}, "O 2p": {"electrons_per_atom": 5.1, "centre_eV": -3.11, "lower_mark_eV": -5.7, "upper_mark_eV": -0.8}}, "shares_within_0.3_eV_of_the_valence_band_top_percent": {"O 2p": 71, "Mn 3d": 26, "the rest": 3}, "shares_within_0.3_eV_of_the_conduction_band_bottom_percent": {"Mn 3d": 63, "O 2p": 30, "the rest": 8}, "shares_of_the_highest_filled_state_percent": {"O 2p": 69, "Mn 3d": 28, "the rest": 2}, "shares_of_the_lowest_empty_state_percent": {"Mn 3d": 70, "O 2p": 21, "the rest": 8}}, "structure": {"cell": {"a": 9.758, "b": 5.597, "c": 6.263, "beta": 128.46}, "sites": [["Mg", "2a", 0, 0, 0], ["Mn", "4f", 0.25, 0.25, 0.5], ["Mn", "4i", 0.3137, 0, 0.0682], ["O", "4i", 0.0904, 0, 0.3779], ["O", "4i", 0.4149, 0, 0.6358], ["O", "8j", 0.2045, 0.2359, 0.1483]], "relaxed_in": "r²SCAN+U (U = 1.7 eV on Mn)", "starting_structure": "a calculated one from the Materials Project"}, "ground_state": {"method": "r²SCAN+U", "program": "our DFT code", "energy_above_hull_meV_per_atom": 64, "magnetic_order": "antiferromagnetic"}, "notes_on_the_results": {"notes": ["The remaining notes are on the crystal's structure and ground state.", "Another structure of this formula, one from the Materials Project in space group R-3m, lies 13 meV per atom below the crystal.", "The electrons with a U may settle in several states, and this is the lowest that a search found in this cell."]}, "run_times": {"this_property": ["Our DFT code, r²SCAN+U single point with density of states (26 atoms, 75 k-points, 864-point k-mesh for the density of states, spin-polarised): 2.6 min on 16 vCPUs (Intel Xeon)."]}}